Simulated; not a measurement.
{"formula": "InAlRuO6", "space_group": "P-31c", "property": "orbital make-up of the electronic states", "method": {"name": "r²SCAN, with Löwdin's projections of the states", "program": "our DFT code", "known_error": "In our tests on 61 crystals, our DFT code and VASP agreed within 0.05 eV on a centre and 1 point on a share nine times in ten, but another choice of orbitals often changes a share by 10 to 60% of itself, and typically moves a centre by 0.1 eV, or by 0.3 for an early metal's d and 0.7 for a metal's p."}, "notes": ["Our DFT code projects the states on free atoms' orbitals, made orthogonal by Löwdin's method, and our own script averages over energy, so counts and shares are approximate.", "A shell's centre is the mean energy of the middle 80% of its filled states, over all its element's atoms, and its marks are the means around their 10% and 90% points. Its count includes its share of the bonds, so a formally empty shell has one too.", "What a shell has below the lowest energy that is counted, as in the 2s bands of N, O and F, is left out, so its count can be short.", "Energies are from the Fermi level, and states are counted down to −12 eV, or −17 for In 5s. A shell may have gaps between its marks, so its centre is a mean and needn't be a level. Weight in a distant band can pull a mark far out, and the centre too.", "Densities of states are of both spins, and are converged to about 5%, except beside narrow peaks and in dips. Those at the Fermi level are averaged over about 0.1 eV, so beside a steep edge they take in its tail.", "The rest of the states lies in shells that aren't named, such as most elements' outer s, or in no orbital, as between the atoms. Most metals' empty p shells aren't projected on, so their neighbours' counts and shares take in part of that weight.", "These states are calculated without spin–orbit coupling, which would split In 5p.", "The remaining notes are on the crystal's structure and ground state.", "Without a U, r²SCAN can turn an insulating oxide or halide with moments into a metal.", "r²SCAN can give a metal moments that are too large, or that the real one lacks, and can choose the wrong order."], "caution": "The crystal's structure or ground state is in some doubt; see the notes after the results.", "structure": {"cell": {"a": 4.969, "c": 9.088}, "sites": [["In", "2b", 0, 0, 0], ["Al", "2c", "1/3", "2/3", 0.25], ["Ru", "2d", "2/3", "1/3", 0.25], ["O", "12i", 0.0039, 0.3612, 0.137]], "relaxed_in": "r²SCAN", "starting_structure": "a calculated one from the Alexandria database"}, "values": {"filled_shells": {"In 5s": {"electrons_per_atom": 0.5, "centre_eV": -5.76, "lower_mark_eV": -7.4, "upper_mark_eV": -3.0}, "In 5p": {"electrons_per_atom": 0.7, "centre_eV": -4.24, "lower_mark_eV": -6.5, "upper_mark_eV": -1.9}, "Al 3p": {"electrons_per_atom": 0.6, "centre_eV": -4.46, "lower_mark_eV": -6.5, "upper_mark_eV": -1.9}, "Ru 4d": {"electrons_per_atom": 5.4, "centre_eV": -4.72, "lower_mark_eV": -6.8, "upper_mark_eV": -0.7}, "O 2p": {"electrons_per_atom": 4.9, "centre_eV": -3.19, "lower_mark_eV": -6.2, "upper_mark_eV": -1.1}}, "states_at_the_fermi_level_per_eV_per_atom": 0.32, "mean_states_per_eV_per_atom_in_ranges_from_the_fermi_level": {"−1.5 to 0 eV": 0.47, "−0.3 to 0 eV": 0.38, "0 to 0.3 eV": 0.3, "0 to 1.5 eV": 0.28}, "shares_at_the_fermi_level_percent": {"O 2p": 63, "Ru 4d": 33, "Al 3p": 1, "In 5p": 1, "the rest": 2}, "states_at_the_fermi_level_per_eV_per_atom_of_its_element": {"In 5s": 0.009, "In 5p": 0.016, "Al 3p": 0.021, "Ru 4d": 0.96, "O 2p": 0.3}}, "ground_state": {"method": "r²SCAN", "program": "our DFT code", "energy_above_hull_meV_per_atom": 50, "magnetic_order": "ferromagnetic"}, "notes_on_the_results": {"notes": ["Within 1.5 eV of the Fermi level the density of states, per eV and atom and averaged over about 0.1 eV, is highest (0.92) at −1.45 eV. Within 1.5 eV of the Fermi level it is lowest (0.044) at +0.50 eV.", "The remaining notes are on the crystal's structure and ground state.", "The Ru ions lie on a symmetry axis and, by a rough count from the net moment, may have their d level partly filled. Uniform strains that split it led to no clearly lower state, but no run started from a Jahn–Teller distortion that alternates from ion to ion. So r²SCAN could have missed a gap that needs such a distortion, or an order of the orbitals or charges.", "The ground state leaves out spin–orbit coupling, which is strong on Ru, and can change or remove the moments, and with them the order and any gap."]}, "run_times": {"this_property": ["Our DFT code, r²SCAN single point with density of states (18 atoms, 256 k-points, 1,800-point k-mesh for the density of states, spin-polarised): 37 s on 16 vCPUs (AMD EPYC)."]}}